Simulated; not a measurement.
{"series": "Ions by the loss of NCMe from Ga(NCMe)X3, in the gas", "what_changes": "the ligand X", "about": "These values are gathered from the members' own records, and the series may have further members that aren't given here. A pair of members is compared in the methods that have both. The methods disagree on it if two put it in opposite orders, each by more than any stated margin, and it's otherwise too close to tell if one is within that margin. Signs are counted likewise. A percentage is null where the mean size is within the margin. Agreement between methods doesn't show that they're right.", "quantities": [{"quantity": "the threshold at 0 K of dissociative ionisation, in eV", "methods_and_checks": ["A threshold is the least energy that an electron has to bring for the parts at rest, with no barrier or resonance calculated, and a negative one means that the step gives out energy. Single points in PySCF, in a triple-zeta basis with diffuse functions (quadruple zeta for CCSD(T)), on ωB97X-D3(BJ) structures, with a shared spin–orbit shift and, unless the value is vertical, zero-point energy. A member may never have been made. Each ion has the lowest form that any start reached. Other isomers weren't searched for, and may lie lower. The check that follows covers only the members that are marked as within it. On 16 measured thresholds of dissociative ionisation (of halomethanes, three hydrides and three carbonyls), ωB97M-V is off by a mean of 0.25 eV (2.1%), which passes the limit of 3% that was set beforehand, as do its trends."], "members": [{"member": "e⁻ + GaH3(NCMe) → GaH3⁺ (as loosely held pieces) + MeCN + 2 e⁻ (X = H)", "note": "GaH3⁺ has 1 stretched or broken Ga–H bond (2.17 Å). Without the long bond, its pieces are GaH2 (Hirshfeld charge +0.82) and H (Hirshfeld charge +0.18). So this value isn't comparable with an intact ion's.", "ωB97M-V": 10.81, "PBE0-D3(BJ)": 10.69, "r²SCAN-D4": 10.8, "B2GP-PLYP-D3(BJ)": 10.74, "CCSD(T)": 10.88}, {"member": "e⁻ + GaMe3(NCMe) → GaMe3⁺ + MeCN + 2 e⁻ (X = Me)", "ωB97M-V": 9.0, "PBE0-D3(BJ)": 8.87, "r²SCAN-D4": 8.82, "B2GP-PLYP-D3(BJ)": 9.0, "CCSD(T)": 9.13}, {"member": "e⁻ + GaF3(NCMe) → GaF3⁺ + MeCN + 2 e⁻ (X = F)", "note": "ωB97M-V is 0.40 eV from CCSD(T) for this value, so the main value is unsure.", "ωB97M-V": 14.98, "PBE0-D3(BJ)": 14.82, "r²SCAN-D4": 14.68, "B2GP-PLYP-D3(BJ)": 15.27, "CCSD(T)": 15.38}, {"member": "e⁻ + GaBr3(NCMe) → GaBr3⁺ + MeCN + 2 e⁻ (X = Br)", "ωB97M-V": 11.2, "PBE0-D3(BJ)": 11.04, "r²SCAN-D4": 11.04, "B2GP-PLYP-D3(BJ)": 11.23, "CCSD(T)": 11.31}], "agreement": {"margin": 0.05, "all methods": {"on_each_member's_sign": {"agree": 4, "disagree": 0}, "on_each_pair's_order": {"agree": 6, "disagree": 0}}, "PBE0-D3(BJ) against ωB97M-V": {"on_each_member's_sign": {"agree": 4, "disagree": 0}, "on_each_pair's_order": {"agree": 6, "disagree": 0}, "mean_difference": -0.143, "mean_absolute_difference_as_percent_of_the_mean_size": 1.2, "mean_absolute_difference_in_changes_between_members_as_percent_of_their_mean_size": 0.8}, "r²SCAN-D4 against ωB97M-V": {"on_each_member's_sign": {"agree": 4, "disagree": 0}, "on_each_pair's_order": {"agree": 6, "disagree": 0}, "mean_difference": -0.163, "mean_absolute_difference_as_percent_of_the_mean_size": 1.4, "mean_absolute_difference_in_changes_between_members_as_percent_of_their_mean_size": 4.9}, "B2GP-PLYP-D3(BJ) against ωB97M-V": {"on_each_member's_sign": {"agree": 4, "disagree": 0}, "on_each_pair's_order": {"agree": 6, "disagree": 0}, "mean_difference": 0.0625, "mean_absolute_difference_as_percent_of_the_mean_size": 0.8, "mean_absolute_difference_in_changes_between_members_as_percent_of_their_mean_size": 6.1}, "CCSD(T) against ωB97M-V": {"on_each_member's_sign": {"agree": 4, "disagree": 0}, "on_each_pair's_order": {"agree": 6, "disagree": 0}, "mean_difference": 0.178, "mean_absolute_difference_as_percent_of_the_mean_size": 1.5, "mean_absolute_difference_in_changes_between_members_as_percent_of_their_mean_size": 5.5}}}, {"quantity": "the threshold at 0 K of dissociative attachment, with the electron on what remains, in eV", "methods_and_checks": ["A threshold is the least energy that an electron has to bring for the parts at rest, with no barrier or resonance calculated, and a negative one means that the step gives out energy. Single points in PySCF, in a triple-zeta basis with diffuse functions (quadruple zeta for CCSD(T)), on ωB97X-D3(BJ) structures, with a shared spin–orbit shift and, unless the value is vertical, zero-point energy. A member may never have been made. Each ion has the lowest form that any start reached. Other isomers weren't searched for, and may lie lower. Thresholds of attachment aren't checked against measurements."], "members": [{"member": "e⁻ + GaH3(NCMe) → GaH3⁻ + MeCN (X = H)", "ωB97M-V": 0.31, "PBE0-D3(BJ)": 0.24, "r²SCAN-D4": 0.19, "B2GP-PLYP-D3(BJ)": 0.39, "CCSD(T)": 0.29}, {"member": "e⁻ + GaMe3(NCMe) → GaMe3⁻ + MeCN (X = Me)", "ωB97M-V": 0.63, "PBE0-D3(BJ)": 0.56, "r²SCAN-D4": 0.51, "B2GP-PLYP-D3(BJ)": 0.66, "CCSD(T)": 0.58}, {"member": "e⁻ + GaF3(NCMe) → GaF3⁻ + MeCN (X = F)", "ωB97M-V": -0.7, "PBE0-D3(BJ)": -0.71, "r²SCAN-D4": -0.74, "B2GP-PLYP-D3(BJ)": -0.6, "CCSD(T)": -0.59}, {"member": "e⁻ + GaBr3(NCMe) → GaBr3⁻ + MeCN (X = Br)", "ωB97M-V": -1.21, "PBE0-D3(BJ)": -1.23, "r²SCAN-D4": -1.28, "B2GP-PLYP-D3(BJ)": -1.1, "CCSD(T)": -1.14}], "agreement": {"margin": 0.05, "all methods": {"on_each_member's_sign": {"agree": 4, "disagree": 0}, "on_each_pair's_order": {"agree": 6, "disagree": 0}}, "PBE0-D3(BJ) against ωB97M-V": {"on_each_member's_sign": {"agree": 4, "disagree": 0}, "on_each_pair's_order": {"agree": 6, "disagree": 0}, "mean_difference": -0.0425, "mean_absolute_difference_as_percent_of_the_mean_size": 6.0, "mean_absolute_difference_in_changes_between_members_as_percent_of_their_mean_size": 3.5}, "r²SCAN-D4 against ωB97M-V": {"on_each_member's_sign": {"agree": 4, "disagree": 0}, "on_each_pair's_order": {"agree": 6, "disagree": 0}, "mean_difference": -0.0875, "mean_absolute_difference_as_percent_of_the_mean_size": 12.3, "mean_absolute_difference_in_changes_between_members_as_percent_of_their_mean_size": 4.4}, "B2GP-PLYP-D3(BJ) against ωB97M-V": {"on_each_member's_sign": {"agree": 4, "disagree": 0}, "on_each_pair's_order": {"agree": 6, "disagree": 0}, "mean_difference": 0.08, "mean_absolute_difference_as_percent_of_the_mean_size": 11.2, "mean_absolute_difference_in_changes_between_members_as_percent_of_their_mean_size": 4.0}, "CCSD(T) against ωB97M-V": {"on_each_member's_sign": {"agree": 4, "disagree": 0}, "on_each_pair's_order": {"agree": 6, "disagree": 0}, "mean_difference": 0.0275, "mean_absolute_difference_as_percent_of_the_mean_size": 8.8, "mean_absolute_difference_in_changes_between_members_as_percent_of_their_mean_size": 8.7}}}]}